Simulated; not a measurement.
{"material": "amorphous ScYO₃ on GaAs", "family": "amorphous insulators on silicon, germanium and other cubic channels", "design": {"channel": "GaAs", "host": "Y", "guest": "Sc", "share": 0.5, "nitrogen": 0}, "what": "one periodic stack of amorphous ScYO₃ and GaAs(001), with two interfaces", "formula": "Ga48Sc26Y26As40O90", "method": "A stack is periodic, with two abrupt interfaces on GaAs(001), and has no native oxide, interlayer, hydrogen or fixed charge. Both of the channel's faces end in Ga. The insulator has just enough extra anions to take the electrons of the faces' cut bonds. The insulator was melted and quenched between the faces by the learned potential PET-MAD, with every mass set to 25 u, under restraints that keep the channel whole, its back bonds free of anions, the anions apart and the film unpolarised. Then r²SCAN relaxed it for up to about eight steps at one k-point, with the channel's inner planes held, and lined up the two sides by the potentials at their atoms. The insulator's edges are medians over 6 cells of the glass alone, which PET-MAD quenched and r²SCAN relaxed. They are from PBE0 with 1/ε∞ of exact exchange, in one snapshot of PET-MAD's zero-point and 300 K vibrations. The channel's edges are HSE06's at r²SCAN's lattice, with the valence edge raised as spin–orbit coupling raises r²SCAN's. The code is our DFT code, but for the channel's lattice and spin–orbit shift and the glass's ε∞, which are VASP's.", "check_against_measurements": {"summary": "This method failed its check, against internal photoemission from one group on 12 channels and photoemission from seven groups on silicon. Between channels, a change in the insulator's conduction edge over the channel's valence edge was 0.68 eV off (root mean square), where 0.5 was allowed and predicting no change gives 0.70. A change of insulator was 0.69 eV off for electrons, against 0.64, and 0.87 for holes, against 0.92. Without silica, both were about twice as far off as predicting no change. Against internal photoemission, the conduction edges of insulators other than silica lay 0.5 eV too low on silicon, on average, and 0.5 eV too high on germanium. Barriers for holes were 0.7 eV too high on average, and Al₂O₃'s and HfO₂'s on silicon 0.9 to 2.3 eV too high. Nine of the alloy channels weren't compared, SiGe among them. The channel's gap, which the barrier for electrons subtracts, is unchecked, as are the density, the permittivity and the bonds.", "properties": {}}, "caveats": ["The potential feels no long-range field, and it sets where the ions near the interface end up, and so the interface's dipole. Melting eight pairs again in r²SCAN moved their mean barriers by up to 0.7 eV, and the standard errors leave that out.", "A stack has a gap if r²SCAN gives it over 0.3 eV at its one k-point. The others are averaged in, and the mean is unsound if they are the majority.", "By our own rule, a cell is partly crystallised if its cations' strongest Bragg peak is over half a perfect crystal's. Glassy ones have 0.15 to 0.4 of it, and some lie between.", "The hybrid's gaps of these glasses can miss those of real films by about 2 eV either way. Silica's is 9.9 eV against a measured 8.9 (Afanas'ev and Stesmans, 2000)."], "this_stack": {"electron_barrier_ev": 2.082, "hole_barrier_ev": 2.565, "r2scan_gap_at_one_k_point_ev": 1.762}, "mean_of_all_stacks": {"electron_barrier_ev": 1.912, "hole_barrier_ev": 2.736, "percent_with_a_gap": 100.0}, "partly_crystallised": false, "strongest_bragg_peak_of_the_cations": 0.312, "mean_atom_of_the_channel_faces": {"bonds_to_insulator_anions": 2.0, "bonds_to_insulator_cations": 0.188, "bonds_along_the_face": 0.0, "share_with_under_four_bonds": 0.0}, "largest_force_left_ev_angstrom": 0.068, "quench_ps": 13.8, "structure_from_learned_potential": {"lattice_angstrom": [[11.336, 0.0, 0.0], [0.0, 11.336, 0.0], [0.0, 0.0, 31.718]], "sites_fractional": [["Ga", 0.9957, 0.9945, 0.4435], ["Ga", 0.2667, 0.2852, 0.4423], ["Ga", 0.0353, 0.5395, 0.4558], ["Ga", 0.2297, 0.7355, 0.4452], ["Ga", 0.5426, 0.0236, 0.4485], ["Ga", 0.7458, 0.2249, 0.457], ["Ga", 0.4854, 0.4954, 0.4452], ["Ga", 0.7777, 0.7937, 0.4498], ["As", 0.1216, 0.3929, 0.4024], ["As", 0.3839, 0.1321, 0.4064], ["As", 0.1306, 0.8796, 0.4003], ["As", 0.3714, 0.6279, 0.3999], ["As", 0.6279, 0.3666, 0.4088], ["As", 0.8776, 0.1331, 0.4033], ["As", 0.6317, 0.8806, 0.3997], ["As", 0.8735, 0.6273, 0.4108], ["Ga", 0.0021, 0.2554, 0.3579], ["Ga", 0.256, 0.006, 0.3579], ["Ga", 0.9986, 0.748, 0.3595], ["Ga", 0.2508, 0.5028, 0.3553], ["Ga", 0.5052, 0.2548, 0.3587], ["Ga", 0.7559, 0.0064, 0.3564], ["Ga", 0.5015, 0.7531, 0.3566], ["Ga", 0.7498, 0.4993, 0.3621], ["As", 0.125, 0.125, 0.3127], ["As", 0.375, 0.375, 0.3127], ["As", 0.125, 0.625, 0.3127], ["As", 0.375, 0.875, 0.3127], ["As", 0.625, 0.125, 0.3127], ["As", 0.875, 0.375, 0.3127], ["As", 0.625, 0.625, 0.3127], ["As", 0.875, 0.875, 0.3127], ["Ga", 0.0, 0.0, 0.2681], ["Ga", 0.25, 0.25, 0.2681], ["Ga", 0.0, 0.5, 0.2681], ["Ga", 0.25, 0.75, 0.2681], ["Ga", 0.5, 0.0, 0.2681], ["Ga", 0.75, 0.25, 0.2681], ["Ga", 0.5, 0.5, 0.2681], ["Ga", 0.75, 0.75, 0.2681], ["As", 0.125, 0.375, 0.2234], ["As", 0.375, 0.125, 0.2234], ["As", 0.125, 0.875, 0.2234], ["As", 0.375, 0.625, 0.2234], ["As", 0.625, 0.375, 0.2234], ["As", 0.875, 0.125, 0.2234], ["As", 0.625, 0.875, 0.2234], ["As", 0.875, 0.625, 0.2234], ["Ga", 0.0, 0.25, 0.1787], ["Ga", 0.25, 0.0, 0.1787], ["Ga", 0.0, 0.75, 0.1787], ["Ga", 0.25, 0.5, 0.1787], ["Ga", 0.5, 0.25, 0.1787], ["Ga", 0.75, 0.0, 0.1787], ["Ga", 0.5, 0.75, 0.1787], ["Ga", 0.75, 0.5, 0.1787], ["As", 0.125, 0.125, 0.134], ["As", 0.375, 0.375, 0.134], ["As", 0.125, 0.625, 0.134], ["As", 0.375, 0.875, 0.134], ["As", 0.625, 0.125, 0.134], ["As", 0.875, 0.375, 0.134], ["As", 0.625, 0.625, 0.134], ["As", 0.875, 0.875, 0.134], ["Ga", 0.0044, 0.9964, 0.0866], ["Ga", 0.2442, 0.2512, 0.0903], ["Ga", 0.9997, 0.4994, 0.0862], ["Ga", 0.2478, 0.7545, 0.0869], ["Ga", 0.4981, 0.0025, 0.0892], ["Ga", 0.7503, 0.2512, 0.0887], ["Ga", 0.4985, 0.5048, 0.0907], ["Ga", 0.7568, 0.7473, 0.0887], ["As", 0.1138, 0.3577, 0.042], ["As", 0.3706, 0.1348, 0.0441], ["As", 0.1389, 0.8876, 0.0354], ["As", 0.3715, 0.6229, 0.0452], ["As", 0.6332, 0.3931, 0.0462], ["As", 0.8684, 0.117, 0.0442], ["As", 0.6269, 0.8739, 0.0473], ["As", 0.8898, 0.6383, 0.0377], ["Ga", 0.9914, 0.2191, 0.9937], ["Ga", 0.236, 0.0539, 0.9881], ["Ga", 0.0034, 0.7806, 0.9871], ["Ga", 0.26, 0.4735, 0.0053], ["Ga", 0.4833, 0.2887, 0.0084], ["Ga", 0.7617, 0.9739, 0.9995], ["Ga", 0.5031, 0.7509, 0.0041], ["Ga", 0.7333, 0.54, 0.999], ["O", 0.3255, 0.08, 0.9375], ["Y", 0.4926, 0.522, 0.8355], ["O", 0.5142, 0.155, 0.7883], ["Y", 0.6405, 0.0135, 0.7586], ["Sc", 0.1688, 0.9587, 0.8176], ["O", 0.3498, 0.1762, 0.5631], ["O", 0.1782, 0.5899, 0.871], ["Sc", 0.2416, 0.0877, 0.6087], ["O", 0.5374, 0.4113, 0.8945], ["O", 0.4751, 0.6034, 0.7021], ["O", 0.9457, 0.6553, 0.7298], ["O", 0.9341, 0.563, 0.859], ["Sc", 0.5886, 0.5276, 0.6622], ["O", 0.5518, 0.9229, 0.8141], ["O", 0.0701, 0.1302, 0.588], ["Sc", 0.2979, 0.7032, 0.5567], ["Sc", 0.8619, 0.8071, 0.6914], ["Y", 0.628, 0.0583, 0.641], ["Y", 0.8954, 0.8693, 0.7923], ["O", 0.0762, 0.7898, 0.8136], ["O", 0.0781, 0.4635, 0.5066], ["Sc", 0.9137, 0.0514, 0.6119], ["Sc", 0.0324, 0.7061, 0.8702], ["O", 0.8271, 0.627, 0.5574], ["O", 0.4467, 0.4177, 0.6368], ["O", 0.815, 0.2462, 0.7614], ["Y", 0.7233, 0.2101, 0.918], ["O", 0.8259, 0.2881, 0.5007], ["Y", 0.3661, 0.8096, 0.9057], ["Y", 0.9084, 0.2012, 0.8199], ["O", 0.7787, 0.0164, 0.8079], ["Sc", 0.5302, 0.7896, 0.6033], ["O", 0.4312, 0.8602, 0.9687], ["Y", 0.6343, 0.7022, 0.7462], ["O", 0.5496, 0.2129, 0.9626], ["O", 0.7121, 0.4162, 0.6907], ["O", 0.3799, 0.3847, 0.9746], ["Y", 0.7048, 0.9313, 0.8652], ["O", 0.6809, 0.1347, 0.7036], ["O", 0.0842, 0.035, 0.4911], ["O", 0.6085, 0.644, 0.9789], ["Sc", 0.7598, 0.263, 0.5687], ["Y", 0.115, 0.7918, 0.64], ["Y", 0.0603, 0.8563, 0.5253], ["Sc", 0.7729, 0.5706, 0.8284], ["Y", 0.3701, 0.8317, 0.6868], ["Sc", 0.3621, 0.5073, 0.7443], ["O", 0.3486, 0.7295, 0.6179], ["O", 0.6685, 0.0893, 0.4775], ["O", 0.098, 0.0154, 0.8714], ["O", 0.0983, 0.1221, 0.9621], ["Sc", 0.4416, 0.2858, 0.9165], ["O", 0.4324, 0.6522, 0.7877], ["Sc", 0.4082, 0.8268, 0.7891], ["Sc", 0.6022, 0.5583, 0.9222], ["O", 0.2858, 0.3494, 0.8908], ["Sc", 0.8088, 0.7723, 0.598], ["O", 0.557, 0.595, 0.482], ["O", 0.7667, 0.7155, 0.7981], ["O", 0.4535, 0.3461, 0.7334], ["O", 0.6279, 0.6441, 0.6122], ["O", 0.4834, 0.7175, 0.548], ["O", 0.9888, 0.1203, 0.6766], ["O", 0.1808, 0.5443, 0.9624], ["O", 0.2613, 0.8776, 0.7536], ["Sc", 0.4884, 0.268, 0.5929], ["Y", 0.9592, 0.9616, 0.914], ["O", 0.881, 0.8402, 0.8665], ["O", 0.2009, 0.2452, 0.4958], ["O", 0.803, 0.3224, 0.8648], ["O", 0.765, 0.8724, 0.7371], ["O", 0.118, 0.716, 0.571], ["Y", 0.643, 0.5686, 0.5468], ["O", 0.0385, 0.0224, 0.7801], ["Sc", 0.4518, 0.0465, 0.844], ["O", 0.2167, 0.6917, 0.685], ["O", 0.931, 0.6987, 0.6386], ["O", 0.1766, 0.5253, 0.7652], ["Y", 0.6429, 0.3291, 0.7493], ["O", 0.6206, 0.1568, 0.581], ["Sc", 0.2798, 0.5176, 0.915], ["O", 0.9453, 0.3491, 0.5729], ["O", 0.0509, 0.3013, 0.8725], ["O", 0.4503, 0.9548, 0.4889], ["Y", 0.1831, 0.1748, 0.8935], ["Y", 0.0441, 0.295, 0.6316], ["Sc", 0.3604, 0.2367, 0.7809], ["O", 0.5343, 0.1491, 0.887], ["O", 0.9115, 0.8867, 0.5655], ["O", 0.68, 0.8117, 0.4958], ["O", 0.311, 0.7592, 0.4942], ["O", 0.2222, 0.9457, 0.5587], ["O", 0.4666, 0.1745, 0.6461], ["Y", 0.0009, 0.5444, 0.5689], ["Y", 0.2814, 0.537, 0.6394], ["O", 0.5072, 0.9083, 0.6478], ["Y", 0.883, 0.538, 0.6839], ["O", 0.0541, 0.7803, 0.93], ["O", 0.7571, 0.4875, 0.9441], ["O", 0.9746, 0.3613, 0.6948], ["O", 0.2619, 0.4338, 0.6971], ["Sc", 0.7538, 0.9625, 0.5287], ["O", 0.8915, 0.8962, 0.4745], ["O", 0.6686, 0.8853, 0.5776], ["O", 0.7275, 0.6598, 0.6894], ["O", 0.8843, 0.8915, 0.9749], ["O", 0.5148, 0.9226, 0.8942], ["O", 0.0588, 0.3136, 0.7877], ["O", 0.2912, 0.1287, 0.8299], ["O", 0.3512, 0.4065, 0.8047], ["O", 0.2441, 0.208, 0.7317], ["O", 0.6468, 0.6179, 0.8672], ["O", 0.359, 0.4075, 0.4699], ["Sc", 0.5086, 0.0262, 0.9453], ["O", 0.3246, 0.8877, 0.843], ["O", 0.6422, 0.4911, 0.7899], ["O", 0.0912, 0.6871, 0.4718], ["O", 0.8272, 0.0792, 0.8855], ["O", 0.8895, 0.2689, 0.9528], ["O", 0.6862, 0.0199, 0.9504], ["O", 0.0896, 0.4896, 0.6264], ["O", 0.8202, 0.1992, 0.6292], ["Sc", 0.8446, 0.2157, 0.697], ["Y", 0.1587, 0.4291, 0.8301], ["Y", 0.2929, 0.0599, 0.512], ["O", 0.2257, 0.958, 0.6571], ["O", 0.509, 0.854, 0.7365], ["Sc", 0.4993, 0.7738, 0.4912], ["Sc", 0.2472, 0.4114, 0.5193], ["Y", 0.9198, 0.4132, 0.9059], ["Y", 0.1221, 0.0338, 0.7159], ["Y", 0.1208, 0.7091, 0.7472], ["O", 0.4217, 0.6271, 0.9027], ["O", 0.2253, 0.2399, 0.6407], ["O", 0.0319, 0.8607, 0.702], ["O", 0.8504, 0.1033, 0.5513], ["Sc", 0.3618, 0.2835, 0.6804], ["O", 0.6277, 0.3889, 0.5672], ["Sc", 0.1203, 0.3642, 0.7335], ["O", 0.8176, 0.9231, 0.6437], ["O", 0.288, 0.5247, 0.5634], ["Y", 0.0008, 0.2142, 0.5244]]}, "structure_after_r2scan": {"lattice_angstrom": [[11.336, 0.0, 0.0], [0.0, 11.336, 0.0], [0.0, 0.0, 31.718]], "sites_fractional": [["Ga", 0.997, 0.98, 0.4438], ["Ga", 0.2624, 0.2775, 0.4431], ["Ga", 0.0338, 0.5329, 0.4552], ["Ga", 0.2323, 0.7306, 0.4449], ["Ga", 0.5321, 0.0195, 0.4464], ["Ga", 0.7427, 0.2214, 0.4549], ["Ga", 0.4816, 0.4895, 0.4461], ["Ga", 0.7752, 0.7943, 0.4533], ["As", 0.1206, 0.388, 0.4024], ["As", 0.3788, 0.1284, 0.4054], ["As", 0.1324, 0.8735, 0.3994], ["As", 0.3725, 0.6234, 0.4], ["As", 0.6269, 0.3654, 0.4087], ["As", 0.879, 0.1247, 0.4043], ["As", 0.6314, 0.8772, 0.4004], ["As", 0.8699, 0.6254, 0.4121], ["Ga", 0.9999, 0.2519, 0.3583], ["Ga", 0.2538, 0.0034, 0.3573], ["Ga", 0.9953, 0.7442, 0.3599], ["Ga", 0.2492, 0.5002, 0.3555], ["Ga", 0.5041, 0.2532, 0.3586], ["Ga", 0.754, 0.004, 0.3566], ["Ga", 0.5014, 0.7516, 0.357], ["Ga", 0.7497, 0.4991, 0.3622], ["As", 0.125, 0.125, 0.3127], ["As", 0.375, 0.375, 0.3127], ["As", 0.125, 0.625, 0.3127], ["As", 0.375, 0.875, 0.3127], ["As", 0.625, 0.125, 0.3127], ["As", 0.875, 0.375, 0.3127], ["As", 0.625, 0.625, 0.3127], ["As", 0.875, 0.875, 0.3127], ["Ga", 0.0, 0.0, 0.2681], ["Ga", 0.25, 0.25, 0.2681], ["Ga", 0.0, 0.5, 0.2681], ["Ga", 0.25, 0.75, 0.2681], ["Ga", 0.5, 0.0, 0.2681], ["Ga", 0.75, 0.25, 0.2681], ["Ga", 0.5, 0.5, 0.2681], ["Ga", 0.75, 0.75, 0.2681], ["As", 0.125, 0.375, 0.2234], ["As", 0.375, 0.125, 0.2234], ["As", 0.125, 0.875, 0.2234], ["As", 0.375, 0.625, 0.2234], ["As", 0.625, 0.375, 0.2234], ["As", 0.875, 0.125, 0.2234], ["As", 0.625, 0.875, 0.2234], ["As", 0.875, 0.625, 0.2234], ["Ga", 0.0, 0.25, 0.1787], ["Ga", 0.25, 0.0, 0.1787], ["Ga", 0.0, 0.75, 0.1787], ["Ga", 0.25, 0.5, 0.1787], ["Ga", 0.5, 0.25, 0.1787], ["Ga", 0.75, 0.0, 0.1787], ["Ga", 0.5, 0.75, 0.1787], ["Ga", 0.75, 0.5, 0.1787], ["As", 0.125, 0.125, 0.134], ["As", 0.375, 0.375, 0.134], ["As", 0.125, 0.625, 0.134], ["As", 0.375, 0.875, 0.134], ["As", 0.625, 0.125, 0.134], ["As", 0.875, 0.375, 0.134], ["As", 0.625, 0.625, 0.134], ["As", 0.875, 0.875, 0.134], ["Ga", 0.0048, 0.9953, 0.0869], ["Ga", 0.2426, 0.2505, 0.0884], ["Ga", 0.0009, 0.4974, 0.0854], ["Ga", 0.2475, 0.7535, 0.0871], ["Ga", 0.4974, 0.0024, 0.0887], ["Ga", 0.7501, 0.2504, 0.0886], ["Ga", 0.5012, 0.5016, 0.0909], ["Ga", 0.7586, 0.7426, 0.0895], ["As", 0.1104, 0.3577, 0.04], ["As", 0.3672, 0.1291, 0.0423], ["As", 0.1314, 0.8796, 0.0352], ["As", 0.372, 0.62, 0.0472], ["As", 0.6303, 0.3866, 0.0448], ["As", 0.8682, 0.1142, 0.0455], ["As", 0.6254, 0.8657, 0.0505], ["As", 0.8848, 0.6318, 0.037], ["Ga", 0.983, 0.211, 0.9915], ["Ga", 0.2263, 0.0381, 0.9888], ["Ga", 0.9938, 0.7722, 0.986], ["Ga", 0.2598, 0.4783, 0.0056], ["Ga", 0.4759, 0.2874, 0.0064], ["Ga", 0.7592, 0.9669, 0.004], ["Ga", 0.5038, 0.7442, 0.0059], ["Ga", 0.729, 0.5315, 0.9971], ["O", 0.3015, 0.0274, 0.9355], ["Y", 0.469, 0.5244, 0.8359], ["O", 0.5075, 0.1476, 0.7883], ["Y", 0.6282, 0.9995, 0.7578], ["Sc", 0.1475, 0.9435, 0.8164], ["O", 0.3379, 0.1569, 0.5642], ["O", 0.1587, 0.5684, 0.8692], ["Sc", 0.2276, 0.0651, 0.6072], ["O", 0.5321, 0.4136, 0.8901], ["O", 0.4566, 0.5834, 0.6999], ["O", 0.9197, 0.6466, 0.7356], ["O", 0.9104, 0.5395, 0.855], ["Sc", 0.5745, 0.4986, 0.6636], ["O", 0.528, 0.9084, 0.811], ["O", 0.0589, 0.1172, 0.5868], ["Sc", 0.2958, 0.6923, 0.5552], ["Sc", 0.8421, 0.7878, 0.69], ["Y", 0.6199, 0.0329, 0.6394], ["Y", 0.8815, 0.8497, 0.7871], ["O", 0.0643, 0.7755, 0.8117], ["O", 0.0697, 0.4555, 0.5071], ["Sc", 0.9041, 0.0332, 0.6136], ["Sc", 0.0148, 0.682, 0.8676], ["O", 0.8139, 0.6199, 0.5567], ["O", 0.4349, 0.3922, 0.636], ["O", 0.7991, 0.226, 0.7592], ["Y", 0.7056, 0.1662, 0.9162], ["O", 0.822, 0.268, 0.5016], ["Y", 0.346, 0.8079, 0.9083], ["Y", 0.9072, 0.1702, 0.812], ["O", 0.7692, 0.9915, 0.8058], ["Sc", 0.5224, 0.7646, 0.6061], ["O", 0.4295, 0.8462, 0.9696], ["Y", 0.6039, 0.6933, 0.7437], ["O", 0.5309, 0.2109, 0.9597], ["O", 0.7031, 0.3857, 0.6941], ["O", 0.3759, 0.3896, 0.9736], ["Y", 0.6747, 0.8606, 0.8566], ["O", 0.6676, 0.1101, 0.702], ["O", 0.0819, 0.0224, 0.4925], ["O", 0.6034, 0.6352, 0.9795], ["Sc", 0.7543, 0.244, 0.5675], ["Y", 0.0898, 0.7759, 0.6349], ["Y", 0.0575, 0.8414, 0.5262], ["Sc", 0.7513, 0.5807, 0.8287], ["Y", 0.3471, 0.8168, 0.6834], ["Sc", 0.3472, 0.491, 0.7424], ["O", 0.3414, 0.7139, 0.6172], ["O", 0.6504, 0.0979, 0.4752], ["O", 0.062, 0.0146, 0.8668], ["O", 0.1046, 0.1298, 0.9641], ["Sc", 0.4364, 0.2884, 0.9133], ["O", 0.4137, 0.6435, 0.7843], ["Sc", 0.3827, 0.818, 0.7869], ["Sc", 0.5906, 0.556, 0.9221], ["O", 0.2736, 0.3371, 0.892], ["Sc", 0.8095, 0.7685, 0.595], ["O", 0.5545, 0.587, 0.4837], ["O", 0.7231, 0.7263, 0.7998], ["O", 0.4445, 0.3332, 0.7328], ["O", 0.6044, 0.6087, 0.6138], ["O", 0.4814, 0.71, 0.5484], ["O", 0.9693, 0.1088, 0.6738], ["O", 0.186, 0.5611, 0.9643], ["O", 0.2362, 0.8668, 0.7522], ["Sc", 0.4791, 0.2448, 0.5912], ["Y", 0.9301, 0.9288, 0.9079], ["O", 0.871, 0.7985, 0.8609], ["O", 0.197, 0.2342, 0.4962], ["O", 0.7919, 0.2644, 0.8622], ["O", 0.741, 0.8526, 0.7338], ["O", 0.1146, 0.6895, 0.5694], ["Y", 0.6304, 0.5484, 0.5487], ["O", 0.0198, 0.0112, 0.7774], ["Sc", 0.4378, 0.0329, 0.8443], ["O", 0.196, 0.6749, 0.6822], ["O", 0.911, 0.6711, 0.6403], ["O", 0.1615, 0.5078, 0.7625], ["Y", 0.6279, 0.313, 0.7571], ["O", 0.6061, 0.1208, 0.5723], ["Sc", 0.2642, 0.5097, 0.9148], ["O", 0.9261, 0.329, 0.5741], ["O", 0.0428, 0.2887, 0.8714], ["O", 0.4608, 0.9559, 0.4937], ["Y", 0.1692, 0.1587, 0.8936], ["Y", 0.0392, 0.2785, 0.6308], ["Sc", 0.3495, 0.2237, 0.7809], ["O", 0.5082, 0.1389, 0.8876], ["O", 0.9558, 0.8667, 0.584], ["O", 0.6724, 0.8254, 0.4968], ["O", 0.3122, 0.7638, 0.4938], ["O", 0.2179, 0.9278, 0.5584], ["O", 0.4643, 0.1566, 0.6443], ["Y", 0.9863, 0.5235, 0.5672], ["Y", 0.278, 0.5226, 0.6366], ["O", 0.4935, 0.8892, 0.6481], ["Y", 0.8605, 0.5209, 0.6897], ["O", 0.0349, 0.7618, 0.9278], ["O", 0.7482, 0.4815, 0.9415], ["O", 0.9654, 0.352, 0.692], ["O", 0.2516, 0.4151, 0.6944], ["Sc", 0.6767, 0.9922, 0.533], ["O", 0.9076, 0.8708, 0.474], ["O", 0.6587, 0.8696, 0.5811], ["O", 0.704, 0.6321, 0.6908], ["O", 0.8784, 0.8883, 0.9751], ["O", 0.5021, 0.9083, 0.8933], ["O", 0.048, 0.2932, 0.785], ["O", 0.279, 0.1182, 0.8299], ["O", 0.3405, 0.3962, 0.8044], ["O", 0.2351, 0.1933, 0.7322], ["O", 0.632, 0.6389, 0.8698], ["O", 0.3545, 0.4002, 0.4701], ["Sc", 0.4914, 0.0129, 0.9458], ["O", 0.3042, 0.8779, 0.843], ["O", 0.6285, 0.4861, 0.7938], ["O", 0.0995, 0.6743, 0.4721], ["O", 0.7666, 0.0045, 0.8914], ["O", 0.8763, 0.2398, 0.949], ["O", 0.6562, 0.0212, 0.965], ["O", 0.1025, 0.4587, 0.6164], ["O", 0.7897, 0.1745, 0.6277], ["Sc", 0.8155, 0.2084, 0.6933], ["Y", 0.1459, 0.4101, 0.8288], ["Y", 0.2883, 0.0448, 0.5114], ["O", 0.2041, 0.9377, 0.6552], ["O", 0.4825, 0.8433, 0.7343], ["Sc", 0.5003, 0.7673, 0.4918], ["Sc", 0.239, 0.4046, 0.519], ["Y", 0.8923, 0.3802, 0.8997], ["Y", 0.1046, 0.0192, 0.7129], ["Y", 0.1049, 0.6945, 0.7446], ["O", 0.4023, 0.621, 0.8998], ["O", 0.2133, 0.2065, 0.6446], ["O", 0.0098, 0.8453, 0.7021], ["O", 0.8339, 0.0721, 0.5513], ["Sc", 0.3543, 0.2646, 0.6793], ["O", 0.6201, 0.3636, 0.5683], ["Sc", 0.1109, 0.3467, 0.731], ["O", 0.8009, 0.9055, 0.644], ["O", 0.3024, 0.5144, 0.56], ["Y", 0.9926, 0.1882, 0.524]]}, "definitions": "The barrier for holes is the channel's valence edge less the insulator's, and that for electrons is the insulator's conduction edge less the channel's. By our own rule, the glass's valence edge passes over one filled level for every 20 anions, which in oxides usually puts it 0.2 to 0.7 eV under the highest, and with nitrogen can put it further. Its conduction edge passes over up to as many empty levels that are spread over fewer than ten atoms.", "run_times": ["r²SCAN and HSE06 on the channel's crystal in our DFT code (8 atoms): 46 s on 16 vCPUs (Intel Xeon).", "melt, quench and vibrations of the glass with PET-MAD, 6 runs (100 atoms): 1,968 to 2,043 s each on 4 vCPUs (AMD EPYC).", "r²SCAN relaxation of the glass in our DFT code, 6 runs (100 atoms): 74 to 296 s each on 16 vCPUs (AMD EPYC).", "levels of the glass in our DFT code, once with HSE06 and twice with dielectric-dependent PBE0, 6 runs (100 atoms): 212 to 437 s each on 16 vCPUs (AMD EPYC, Intel Xeon).", "melt and quench of the insulator on the channel with PET-MAD, 10 runs (230 atoms): 537 to 1,473 s each on 16 vCPUs (AMD EPYC, Intel Xeon).", "r²SCAN relaxation of the stack in our DFT code, 10 runs (230 atoms): 190 to 780 s each on 16 vCPUs (AMD EPYC, Intel Xeon)."]}